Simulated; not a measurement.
{"material": "amorphous Ge₄₂Te₅₈", "family": "selector and phase-change alloys", "design": {"base": "Ge", "second": "Te", "second_percent": 58, "third": null, "third_percent": 0, "fourth": null, "fourth_percent": 0}, "nominal_atomic_percent": {"Ge": 42.0, "Te": 58.0}, "method": "One cell of this glass, which learned potentials quenched from the melt and DFT then relaxed. One cell's values scatter about the glass's. The melts were cooled under a load, which was chosen to bring six trial glasses near their measured densities. So fast a quench leaves more disorder than a real glass has, and the composition may really crystallise or unmix. VASP then calculated the cells in r²SCAN+rVV10 at one k-point, without spin. A learned potential proposes how the ions follow a strain or a field, and directions in which it slides are pinned. That can leave one cell's modulus a fifth too high. The moduli are Voigt's averages, an upper bound. Neighbours are counted within 0.4 Å of the sum of their covalent radii but not across four-membered rings, and their means are over the atoms. The mean bond length averages each kind of bond's median. The formation energy is from the elements' crystals and molecules, with no correction. The electrons' responses are plain r²SCAN's. The spectrum is of independent electrons on a finer mesh, with the empty bands raised by HSE06's shift. Tauc's line is fitted where α is 100,000 to 400,000 per cm. The index is at 1550 nm, from that spectrum alone. The index leaves out the defects' absorption, below the Tauc gap or under 0.25 eV in r²SCAN. A nearly gapless cell's index can be a fifth from the others'.", "check_against_measurements": {"summary": "Against measurements on chalcogenide films and glasses, this method's mean error, and its root-mean-square error in a change, were: density 3% low and 4% (32 cases, and 1 with no value); Young's modulus 14% low and 20% (32 cases); index 7% high and 11% (18 cases); dielectric constant κ 4% high and 24% (8 cases, and 2 with no value); Tauc gap 22% low and 29% (27 cases). Over amorphous materials of all sorts, they were 1% high and 2% for 50 bond lengths, and 1% high and 13% for 53 coordination numbers. Between like materials the Tauc gap did no better than predicting no change. There were too few cases to judge dielectric constant κ. No formation energy or thermal conductivity was compared.", "properties": {"density": {"bar": "met", "least_change_taken_as_resolved": "10%"}, "Young's modulus": {"bar": "missed, with an error in a change of 20%, against a bar of 13% and 44% for predicting no change", "least_change_taken_as_resolved": "22%"}, "refractive index": {"bar": "missed, with an error in a change of 11%, against a bar of 3.5% and 22% for predicting no change", "least_change_taken_as_resolved": "13%"}, "mean bond length": {"bar": "missed, with an error in a change of 2.7% among films, against a bar of 2% and 22% for predicting no change", "least_change_taken_as_resolved": "4%"}, "mean coordination number": {"bar": "missed, with an error in a change of 13% (15% among films), against a bar of 10% and 69% for predicting no change", "least_change_taken_as_resolved": "17%"}}, "failed": {"Tauc gap, between like materials": "an error in a change of 29%, against a bar of 9% and 24% for predicting no change"}}, "atoms_in_the_cell": {"Ge": 42, "Te": 58}, "density_g_per_cm3": 5.353, "youngs_modulus_gpa": 25.054, "mean_coordination": 2.88, "mean_bond_length_angstrom": 2.673, "formation_energy_ev_per_atom": 0.06, "refractive_index": 4.423, "bulk_modulus_gpa": 17.458, "shear_modulus_gpa": 9.936, "electronic_dielectric_constant": 15.403, "hse06_gap_between_levels_at_gamma_ev": 0.722, "failures": [], "structure_from_the_learned_potential": {"cubic_cell_side_angstrom": 14.788, "positions_angstrom": {"Ge": [[0.901, 9.58, 14.256], [0.139, 2.779, 11.29], [8.383, 7.435, 0.704], [1.058, 12.044, 2.277], [8.866, 1.187, 8.99], [9.203, 10.199, 13.807], [1.689, 11.726, 11.103], [5.568, 10.622, 4.856], [13.431, 14.506, 9.877], [7.406, 6.457, 2.814], [13.444, 13.843, 13.277], [14.147, 6.957, 1.624], [11.179, 7.127, 12.779], [7.561, 7.605, 6.753], [2.286, 5.214, 13.863], [10.928, 14.506, 1.472], [12.816, 3.616, 3.593], [0.011, 4.842, 2.705], [8.07, 13.267, 2.714], [4.025, 3.307, 2.073], [4.644, 10.23, 8.785], [3.785, 5.333, 3.609], [0.413, 8.986, 4.656], [5.064, 13.973, 7.363], [4.163, 13.444, 1.718], [1.696, 8.003, 8.054], [6.061, 13.056, 5.335], [3.176, 13.535, 10.165], [12.424, 12.873, 4.859], [8.688, 6.837, 8.832], [9.389, 10.649, 4.91], [9.33, 3.014, 1.598], [14.333, 1.5, 7.121], [3.449, 1.02, 12.216], [5.224, 6.869, 6.958], [5.722, 2.992, 8.458], [6.668, 6.859, 12.35], [13.273, 6.692, 14.062], [12.855, 1.065, 4.024], [6.504, 13.714, 9.397], [10.521, 3.211, 9.037], [8.767, 14.267, 0.263]], "Te": [[9.04, 13.321, 9.001], [0.669, 1.322, 4.842], [5.555, 13.542, 14.333], [1.771, 7.916, 1.29], [9.085, 7.196, 4.679], [12.155, 5.745, 10.779], [2.511, 9.275, 10.289], [11.542, 10.954, 6.541], [6.631, 1.26, 10.596], [12.274, 14.71, 7.505], [11.102, 4.902, 1.972], [9.467, 12.672, 13.047], [1.409, 3.403, 1.023], [10.357, 9.083, 1.113], [6.988, 10.752, 2.606], [3.784, 1.387, 7.289], [8.681, 13.302, 5.441], [11.964, 0.814, 11.686], [10.552, 9.404, 11.737], [2.095, 5.542, 8.78], [6.724, 9.015, 14.088], [3.46, 8.635, 6.199], [1.409, 5.786, 4.679], [13.827, 12.081, 10.988], [13.824, 3.954, 7.931], [9.827, 3.597, 6.4], [8.977, 5.755, 13.504], [5.078, 7.576, 2.959], [12.854, 8.213, 3.485], [7.328, 8.482, 10.339], [0.796, 0.82, 13.041], [11.093, 12.132, 2.585], [12.436, 5.116, 5.814], [14.63, 8.146, 12.368], [8.269, 4.53, 9.954], [5.401, 11.949, 10.942], [4.994, 1.599, 14.327], [11.163, 7.471, 8.616], [8.964, 1.967, 14.028], [3.54, 10.992, 2.358], [1.76, 14.471, 1.615], [9.746, 1.17, 3.363], [3.12, 12.266, 7.679], [4.818, 4.718, 14.698], [1.008, 0.704, 9.171], [2.742, 11.231, 13.465], [7.528, 10.201, 6.948], [7.513, 1.79, 6.758], [4.686, 6.472, 9.479], [14.23, 8.87, 7.211], [13.272, 0.84, 1.354], [13.28, 4.223, 13.268], [5.149, 4.61, 5.766], [5.718, 0.009, 3.383], [7.189, 3.848, 2.897], [0.158, 11.831, 4.708], [2.757, 3.568, 11.615], [13.972, 11.116, 0.669]]}}, "structure_relaxed_by_dft": {"cubic_cell_side_angstrom": 14.8, "positions_angstrom": {"Ge": [[0.903, 9.63, 14.249], [0.152, 2.765, 11.257], [8.358, 7.371, 0.707], [1.042, 12.189, 2.261], [8.809, 1.214, 8.987], [9.178, 10.212, 13.918], [1.7, 11.671, 11.058], [5.559, 10.61, 4.849], [13.605, 14.563, 9.8], [7.363, 6.413, 2.818], [13.423, 13.806, 13.169], [14.167, 7.096, 1.662], [11.249, 7.149, 12.824], [7.551, 7.554, 6.8], [2.284, 5.201, 13.898], [10.881, 14.588, 1.4], [12.805, 3.685, 3.585], [14.768, 4.959, 2.711], [8.312, 13.155, 2.766], [3.914, 3.214, 2.092], [4.707, 10.209, 8.791], [3.682, 5.285, 3.655], [0.462, 9.15, 4.681], [5.053, 13.94, 7.383], [4.247, 13.443, 1.827], [1.683, 8.028, 8.106], [6.086, 13.037, 5.348], [3.179, 13.504, 10.17], [12.294, 12.857, 4.883], [8.705, 6.848, 8.87], [9.321, 10.431, 4.817], [9.3, 3.029, 1.679], [14.465, 1.542, 6.988], [3.492, 0.963, 12.254], [5.221, 6.823, 7.066], [5.65, 2.982, 8.433], [6.754, 6.805, 12.304], [13.345, 6.728, 14.11], [12.909, 1.136, 3.881], [6.505, 13.682, 9.418], [10.487, 3.253, 9.05], [8.583, 14.248, 0.279]], "Te": [[9.059, 13.332, 9.017], [0.779, 1.412, 4.687], [5.743, 13.504, 14.465], [1.812, 8.019, 1.298], [9.067, 7.155, 4.698], [12.21, 5.751, 10.795], [2.634, 9.219, 10.364], [11.57, 10.731, 6.346], [6.574, 1.241, 10.607], [12.413, 14.709, 7.41], [11.08, 4.925, 1.952], [9.295, 12.7, 13.055], [1.327, 3.432, 1.023], [10.29, 9.056, 1.258], [7.001, 10.789, 2.577], [3.731, 1.349, 7.144], [8.743, 13.188, 5.457], [11.972, 0.756, 11.555], [10.684, 9.509, 11.926], [2.038, 5.501, 8.791], [6.675, 8.94, 14.139], [3.518, 8.648, 6.293], [1.352, 5.844, 4.736], [13.852, 12.08, 10.9], [13.857, 3.979, 7.857], [9.839, 3.555, 6.397], [9.067, 5.723, 13.529], [5.049, 7.535, 3.044], [12.896, 8.406, 3.54], [7.391, 8.538, 10.374], [0.795, 0.773, 12.971], [10.981, 12.124, 2.386], [12.318, 5.13, 5.832], [14.648, 8.2, 12.352], [8.176, 4.532, 9.925], [5.393, 11.939, 11.005], [5.034, 1.6, 14.416], [11.184, 7.461, 8.65], [8.762, 1.943, 14.126], [3.465, 11.01, 2.374], [1.915, 14.547, 1.552], [9.799, 1.162, 3.406], [3.086, 12.184, 7.715], [4.84, 4.65, 14.775], [1.232, 0.776, 9.021], [2.749, 11.276, 13.453], [7.546, 10.18, 6.913], [7.416, 1.726, 6.75], [4.573, 6.409, 9.58], [14.3, 9.124, 7.257], [13.17, 0.997, 1.171], [13.33, 4.245, 13.301], [5.098, 4.581, 5.808], [5.758, 0.035, 3.487], [7.19, 3.819, 3.019], [0.13, 12.001, 4.703], [2.783, 3.513, 11.701], [14.004, 11.228, 0.599]]}}, "run_times": ["melt and quench on a learned NEP in LAMMPS, and an anneal on PET-MAD-S 1.6, 6 runs (100 atoms): 656 to 902 s each on 4 vCPUs (Intel Xeon).", "r²SCAN+rVV10 relaxation in VASP, 6 runs (100 atoms): 395 to 958 s each on 16 vCPUs (AMD EPYC, Intel Xeon).", "r²SCAN response to a field in VASP (100 atoms): 2,610 s on 16 vCPUs (AMD EPYC).", "r²SCAN+rVV10 force constants in VASP (100 atoms): 658 s on 16 vCPUs (Intel Xeon).", "r²SCAN+rVV10 elastic constants in VASP, 6 runs (100 atoms): 773 to 1,177 s each on 16 vCPUs (AMD EPYC, Intel Xeon).", "HSE06 levels in VASP, 4 runs (100 atoms): 123 to 243 s each on 16 vCPUs (AMD EPYC, Intel Xeon).", "r²SCAN optical spectrum in VASP, 4 runs (100 atoms): 327 to 457 s each on 16 vCPUs (AMD EPYC, Intel Xeon).", "r²SCAN response to a field in VASP, with no result, 3 runs: 69 to 143 s each on 16 vCPUs (AMD EPYC, Intel Xeon)."]}